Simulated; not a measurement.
{"formula": "NiRuIr3", "space_group": "P2_1/m", "property": "relaxed structure and formation energy", "method": {"name": "r²SCAN", "program": "dft", "known_error": "On magnetic metals in our tests, it missed measured formation enthalpies by 0.08 eV per atom and volumes by 2% on average. Its competing phases and elements may have used any of our builds. Put on one zero, their energies agreed within 0.13 meV per atom in nine of ten, but about one magnetic run in fifty ended in another state."}, "notes": ["A learned potential took the relaxation's first steps, and DFT finished it. No distortion of lower symmetry was looked for, except any that an order of spins or orbitals brings, so the crystal may be unstable against one.", "The values with spin–orbit coupling rest on a further run, with no atom moved and the spins started along c. All the others leave it out.", "The hull is built from a list of measured and predicted phases of these elements, in the same method. Most of those were relaxed by a learned potential and then loosely by DFT, which in a few left the potential's cell as it was.", "In our tests the cohesive energies of 22 transition metals missed by 0.4 eV per atom on average, and a compound carries its elements' errors in proportion.", "The states at the Fermi level are averaged over about 0.1 eV.", "A label such as Ir1 counts that element's sites, in the structure's order.", "The formation energy is relative to ferromagnetic fcc Ni, hcp Ru and fcc Ir.", "Our list of phases has no other structure of this formula, so none was compared."], "caution": "Some of these results are doubtful; see the notes after them.", "structure": {"cell": {"a": 4.665, "b": 4.296, "c": 7.104, "beta": 109.11}, "sites": [["Ni", "2e", 0.2376, 0.25, 0.3017], ["Ru", "2e", 0.4413, 0.25, 0.6982], ["Ir", "2e", 0.0283, 0.25, 0.8957], ["Ir", "2e", 0.6334, 0.25, 0.1023], ["Ir", "2e", 0.8293, 0.25, 0.5029]], "relaxed_in": "r²SCAN", "before_relaxation": {"source": "a calculated one from the Alexandria database", "space_group": "P2_1/m", "cell": {"a": 4.72, "b": 4.331, "c": 7.149, "beta": 109.14}, "sites": [["Ni", "2e", 0.2405, 0.25, 0.303], ["Ru", "2e", 0.4418, 0.25, 0.6978], ["Ir", "2e", 0.0291, 0.25, 0.8962], ["Ir", "2e", 0.6342, 0.25, 0.1014], ["Ir", "2e", 0.8326, 0.25, 0.5042]]}}, "values": {"formation_energy_eV_per_atom": 0.047, "energy_above_hull_meV_per_atom": 83, "cohesive_energy_eV_per_atom": 6.42, "band_gap_eV": 0.0, "states_at_fermi_level_per_eV_per_atom": 1.19, "unenhanced_sommerfeld_coefficient_mJ_per_K2_per_mol_of_atoms": 2.81, "density_g_per_cm3": 18.18, "volume_Å3_per_atom": 13.45, "magnetic_order": "ferromagnetic", "kind_of_order_is_decided_in_this_method": false, "net_moment_μB_per_formula_unit": 1.38, "formation_energy_with_spin_orbit_eV_per_atom": 0.038, "band_gap_with_spin_orbit_eV": 0.0, "states_at_fermi_level_with_spin_orbit_per_eV_per_atom": 1.24, "dimensions_of_bonding": 3, "is_polar": false, "nearest_neighbours_Å": {"Ni–Ru": 2.62, "Ru–Ir": 2.62}, "neighbours": {"Ni": "3 Ru (2 at 2.62 and 1 at 2.66 Å) and 9 Ir at 2.63 to 2.73 Å [anticuboctahedron]", "Ru": "9 Ir at 2.62 to 2.74 Å and 3 Ni (2 at 2.62 and 1 at 2.66 Å) [anticuboctahedron]", "Ir1": "2 Ru at 2.64 and 2.73 Å, 7 Ir at 2.64 to 2.72 Å and 3 Ni (2 at 2.64 and 1 at 2.73 Å) [anticuboctahedron]", "Ir2": "3 Ru (2 at 2.66 and 1 at 2.71 Å), 7 Ir at 2.66 to 2.72 Å and 2 Ni at 2.67 and 2.71 Å [anticuboctahedron]", "Ir3": "4 Ru (1 at 2.62, 2 at 2.66 and 1 at 2.74 Å), 4 Ni (2 at 2.63, 1 at 2.66 and 1 at 2.73 Å) and 4 Ir (1 at 2.64, 2 at 2.68 and 1 at 2.69 Å) [anticuboctahedron]"}, "shortest_distances_of_other_pairs_Å": {"Ru–Ru": 3.72, "Ni–Ni": 3.75}, "lowest_mixture_of_other_formulas": [{"formula": "NiIr", "space_group": "I4_1/amd", "share_of_atoms": 0.4, "formation_energy_eV_per_atom": -0.021, "structure_is_from": "Alexandria"}, {"formula": "RuIr5", "space_group": "Cmmm", "share_of_atoms": 0.3, "formation_energy_eV_per_atom": -0.038, "structure_is_from": "Alexandria"}, {"formula": "RuIr", "space_group": "Pmma", "share_of_atoms": 0.3, "formation_energy_eV_per_atom": -0.052, "structure_is_from": "our own calculations"}], "energy_above_that_mixture_meV_per_atom": 83}, "notes_on_the_results": {"notes": ["The magnetic order is undecided, since the lowest states are too close to rank with confidence. DFT often gives a metal weak moments that the real one lacks, so this one's may not be real."]}, "run_times": {"relaxation_and_ground_state": ["The learned potential PET-OMat, first guess at the structure, which DFT may not use (10 atoms): 12 s on 4 vCPUs (AMD EPYC).", "r²SCAN single point, 2 runs (10 atoms): 17 s (252 k-points, light settings) and 25 s (72 k-points, spin-polarised) on 4 vCPUs (Intel Xeon).", "r²SCAN single point, 26 runs: from 9 s (10 atoms, 648 k-points) to 51 s (10 atoms, 640 k-points, spin-polarised) on 16 vCPUs, summing to 9.8 min.", "r²SCAN relaxation, 2 runs (10 atoms, 270 k-points, 5 steps): 13 s and 44 s (spin-polarised) on 16 vCPUs (Intel Xeon).", "r²SCAN single point, 22 runs (spin-polarised, light settings): from 31 s (20 atoms, 120 k-points) to 6.1 min (20 atoms, 147 k-points) on 16 vCPUs, summing to 37 min.", "r²SCAN single point with band energies (10 atoms, 640 k-points, bands at 454 k-points, spin-polarised): 75 s on 16 vCPUs (Intel Xeon).", "r²SCAN single point with density of states (10 atoms, 150 k-points, 1,200-point k-mesh for the density of states, spin-polarised): 28 s on 16 vCPUs (Intel Xeon).", "r²SCAN+SOC single point with density of states (10 atoms, 150 k-points, 1,200-point k-mesh for the density of states): 1.7 min on 16 vCPUs (Intel Xeon).", "Together these used 14 vCPU-hours."]}}